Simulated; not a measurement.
{"material": "amorphous SiO₂ on InAlAs₂", "family": "amorphous insulators on silicon, germanium and other cubic channels", "design": {"channel": "InAlAs2", "host": "Si", "guest": null, "share": 0.1, "nitrogen": 0}, "what": "one periodic stack of amorphous SiO₂ and InAlAs₂(001), with two interfaces", "formula": "Al24In24As40O118Si53", "method": "A stack is periodic, with two abrupt interfaces on InAlAs₂(001), and has no native oxide, interlayer, hydrogen or fixed charge. Both of the channel's faces end in Al and In. The insulator has just enough extra anions to take the electrons of the faces' cut bonds. The channel is an unstrained, ordered cell of eight atoms, and not a random alloy. The insulator was melted and quenched between the faces by the learned potential PET-MAD, with every mass set to 25 u, under restraints that keep the channel whole, its back bonds free of anions, the anions apart and the film unpolarised. Then r²SCAN relaxed it for up to about eight steps at one k-point, with the channel's inner planes held, and lined up the two sides by the potentials at their atoms. The insulator's edges are medians over 6 cells of the glass alone, which PET-MAD quenched and r²SCAN relaxed. They are from PBE0 with 1/ε∞ of exact exchange, in one snapshot of PET-MAD's zero-point and 300 K vibrations. The channel's edges are HSE06's at r²SCAN's lattice, with the valence edge raised as spin–orbit coupling raises r²SCAN's. The code is our DFT code, but for the channel's lattice and spin–orbit shift and the glass's ε∞, which are VASP's.", "check_against_measurements": {"summary": "This method failed its check, against internal photoemission from one group on 12 channels and photoemission from seven groups on silicon. Between channels, a change in the insulator's conduction edge over the channel's valence edge was 0.68 eV off (root mean square), where 0.5 was allowed and predicting no change gives 0.70. A change of insulator was 0.69 eV off for electrons, against 0.64, and 0.87 for holes, against 0.92. Without silica, both were about twice as far off as predicting no change. Against internal photoemission, the conduction edges of insulators other than silica lay 0.5 eV too low on silicon, on average, and 0.5 eV too high on germanium. Barriers for holes were 0.7 eV too high on average, and Al₂O₃'s and HfO₂'s on silicon 0.9 to 2.3 eV too high. Nine of the alloy channels weren't compared, SiGe among them. The channel's gap, which the barrier for electrons subtracts, is unchecked, as are the density, the permittivity and the bonds.", "properties": {}}, "caveats": ["The potential feels no long-range field, and it sets where the ions near the interface end up, and so the interface's dipole. Melting eight pairs again in r²SCAN moved their mean barriers by up to 0.7 eV, and the standard errors leave that out.", "A stack has a gap if r²SCAN gives it over 0.3 eV at its one k-point. The others are averaged in, and the mean is unsound if they are the majority.", "By our own rule, a cell is partly crystallised if its cations' strongest Bragg peak is over half a perfect crystal's. Glassy ones have 0.15 to 0.4 of it, and some lie between.", "The hybrid's gaps of these glasses can miss those of real films by about 2 eV either way. Silica's is 9.9 eV against a measured 8.9 (Afanas'ev and Stesmans, 2000)."], "this_stack": {"electron_barrier_ev": 2.703, "hole_barrier_ev": 5.766, "r2scan_gap_at_one_k_point_ev": 1.168}, "mean_of_all_stacks": {"electron_barrier_ev": 3.453, "hole_barrier_ev": 5.015, "percent_with_a_gap": 90.0}, "partly_crystallised": false, "strongest_bragg_peak_of_the_cations": 0.172, "mean_atom_of_the_channel_faces": {"bonds_to_insulator_anions": 2.188, "bonds_to_insulator_cations": 0.188, "bonds_along_the_face": 0.0, "share_with_under_four_bonds": 0.188}, "largest_force_left_ev_angstrom": 0.146, "quench_ps": 13.8, "structure_from_learned_potential": {"lattice_angstrom": [[11.771, 0.0, 0.0], [0.0, 11.771, 0.0], [0.0, 0.0, 33.254]], "sites_fractional": [["Al", 0.9804, 0.0173, 0.4483], ["In", 0.2379, 0.2167, 0.4418], ["Al", 0.049, 0.4962, 0.4358], ["In", 0.2359, 0.7412, 0.4193], ["Al", 0.4864, 0.0353, 0.4688], ["In", 0.8098, 0.269, 0.454], ["Al", 0.5008, 0.5825, 0.4687], ["In", 0.7814, 0.7747, 0.4268], ["As", 0.1356, 0.3621, 0.3912], ["As", 0.4049, 0.1262, 0.4023], ["As", 0.0976, 0.8879, 0.3946], ["As", 0.4086, 0.6223, 0.3967], ["As", 0.6223, 0.3748, 0.4098], ["As", 0.8886, 0.1319, 0.3957], ["As", 0.6134, 0.889, 0.401], ["As", 0.9072, 0.6173, 0.3966], ["Al", 0.0029, 0.252, 0.3515], ["In", 0.2586, 0.0062, 0.3561], ["Al", 0.0024, 0.7516, 0.3512], ["In", 0.2626, 0.5051, 0.3526], ["Al", 0.5137, 0.2602, 0.3587], ["In", 0.7487, 0.0032, 0.354], ["Al", 0.5114, 0.7584, 0.354], ["In", 0.745, 0.4905, 0.358], ["As", 0.1142, 0.125, 0.3097], ["As", 0.3858, 0.375, 0.3097], ["As", 0.1142, 0.625, 0.3097], ["As", 0.3858, 0.875, 0.3097], ["As", 0.6142, 0.125, 0.3097], ["As", 0.8858, 0.375, 0.3097], ["As", 0.6142, 0.625, 0.3097], ["As", 0.8858, 0.875, 0.3097], ["Al", 0.0, 0.0, 0.2655], ["In", 0.25, 0.25, 0.2655], ["Al", 0.0, 0.5, 0.2655], ["In", 0.25, 0.75, 0.2655], ["Al", 0.5, 0.0, 0.2655], ["In", 0.75, 0.25, 0.2655], ["Al", 0.5, 0.5, 0.2655], ["In", 0.75, 0.75, 0.2655], ["As", 0.1142, 0.375, 0.2212], ["As", 0.3858, 0.125, 0.2212], ["As", 0.1142, 0.875, 0.2212], ["As", 0.3858, 0.625, 0.2212], ["As", 0.6142, 0.375, 0.2212], ["As", 0.8858, 0.125, 0.2212], ["As", 0.6142, 0.875, 0.2212], ["As", 0.8858, 0.625, 0.2212], ["Al", 0.0, 0.25, 0.177], ["In", 0.25, 0.0, 0.177], ["Al", 0.0, 0.75, 0.177], ["In", 0.25, 0.5, 0.177], ["Al", 0.5, 0.25, 0.177], ["In", 0.75, 0.0, 0.177], ["Al", 0.5, 0.75, 0.177], ["In", 0.75, 0.5, 0.177], ["As", 0.1142, 0.125, 0.1327], ["As", 0.3858, 0.375, 0.1327], ["As", 0.1142, 0.625, 0.1327], ["As", 0.3858, 0.875, 0.1327], ["As", 0.6142, 0.125, 0.1327], ["As", 0.8858, 0.375, 0.1327], ["As", 0.6142, 0.625, 0.1327], ["As", 0.8858, 0.875, 0.1327], ["Al", 0.9997, 0.9979, 0.0927], ["In", 0.2526, 0.2541, 0.0875], ["Al", 0.9872, 0.5113, 0.0958], ["In", 0.2634, 0.7405, 0.0908], ["Al", 0.5029, 0.0033, 0.0873], ["In", 0.7474, 0.2512, 0.0877], ["Al", 0.4966, 0.5012, 0.0869], ["In", 0.734, 0.7676, 0.089], ["As", 0.0988, 0.3896, 0.0554], ["As", 0.4035, 0.1445, 0.0382], ["As", 0.107, 0.8583, 0.0532], ["As", 0.3922, 0.6364, 0.0375], ["As", 0.5951, 0.3624, 0.0439], ["As", 0.8931, 0.1161, 0.048], ["As", 0.5952, 0.8745, 0.0411], ["As", 0.8871, 0.6399, 0.0545], ["Al", 0.987, 0.2695, 0.0111], ["In", 0.2494, 0.9989, 0.028], ["Al", 0.9899, 0.7562, 0.9982], ["In", 0.2036, 0.5413, 0.0142], ["Al", 0.5448, 0.1896, 0.9677], ["In", 0.7424, 0.0029, 0.0064], ["Al", 0.5067, 0.6897, 0.968], ["In", 0.7415, 0.5087, 0.0232], ["Si", 0.0397, 0.7767, 0.5757], ["O", 0.1394, 0.8151, 0.9007], ["Si", 0.1298, 0.1415, 0.6577], ["O", 0.2955, 0.868, 0.8346], ["O", 0.5863, 0.3571, 0.8629], ["O", 0.7144, 0.1207, 0.5662], ["O", 0.4642, 0.3176, 0.5508], ["Si", 0.5186, 0.2518, 0.8423], ["Si", 0.7398, 0.6142, 0.5103], ["O", 0.6507, 0.8242, 0.6804], ["O", 0.7028, 0.948, 0.8218], ["O", 0.8601, 0.3295, 0.9913], ["O", 0.8513, 0.5507, 0.9469], ["Si", 0.6777, 0.0049, 0.5402], ["O", 0.4259, 0.2472, 0.7197], ["O", 0.0848, 0.8084, 0.8169], ["Si", 0.7551, 0.1278, 0.6132], ["O", 0.8679, 0.92, 0.6782], ["O", 0.9159, 0.8237, 0.9084], ["O", 0.0601, 0.0214, 0.6562], ["O", 0.109, 0.2473, 0.982], ["Si", 0.7168, 0.091, 0.7489], ["O", 0.7995, 0.9413, 0.5355], ["O", 0.028, 0.6414, 0.5829], ["O", 0.6519, 0.5112, 0.9116], ["O", 0.5392, 0.2809, 0.6241], ["Si", 0.7738, 0.2839, 0.6866], ["O", 0.2427, 0.8208, 0.6478], ["O", 0.0777, 0.7574, 0.7402], ["Si", 0.5203, 0.1432, 0.6236], ["O", 0.3179, 0.4052, 0.7557], ["O", 0.1056, 0.3321, 0.7404], ["O", 0.7633, 0.9482, 0.949], ["O", 0.2346, 0.1343, 0.6902], ["O", 0.2344, 0.0043, 0.596], ["Si", 0.2025, 0.4263, 0.729], ["O", 0.788, 0.2438, 0.64], ["O", 0.6976, 0.3979, 0.6931], ["Si", 0.07, 0.1443, 0.4998], ["O", 0.4003, 0.8642, 0.6029], ["O", 0.8998, 0.8951, 0.4648], ["Si", 0.8092, 0.8239, 0.9393], ["O", 0.4543, 0.7371, 0.6669], ["Si", 0.1906, 0.1204, 0.5755], ["O", 0.6056, 0.9152, 0.5692], ["O", 0.9697, 0.4086, 0.4663], ["O", 0.8852, 0.3163, 0.7137], ["Si", 0.0025, 0.8003, 0.7781], ["O", 0.0124, 0.1957, 0.8754], ["O", 0.3936, 0.9188, 0.4575], ["O", 0.0462, 0.1084, 0.8081], ["O", 0.721, 0.1714, 0.7106], ["O", 0.9529, 0.9285, 0.7712], ["Si", 0.4906, 0.8411, 0.5674], ["O", 0.5476, 0.4902, 0.5915], ["O", 0.3558, 0.3957, 0.6165], ["Si", 0.2534, 0.593, 0.494], ["Si", 0.4177, 0.1891, 0.5428], ["O", 0.6405, 0.5576, 0.4847], ["O", 0.2847, 0.1908, 0.5526], ["O", 0.6028, 0.6086, 0.7039], ["O", 0.8495, 0.7719, 0.9825], ["Si", 0.7233, 0.6031, 0.9367], ["O", 0.5443, 0.4327, 0.7471], ["O", 0.6899, 0.7458, 0.784], ["O", 0.4391, 0.5714, 0.9451], ["O", 0.9817, 0.8493, 0.6127], ["Si", 0.3248, 0.5175, 0.9285], ["O", 0.3916, 0.9735, 0.893], ["O", 0.2186, 0.2667, 0.9155], ["O", 0.8626, 0.5574, 0.5067], ["O", 0.9734, 0.8062, 0.5342], ["O", 0.4744, 0.1105, 0.579], ["O", 0.4291, 0.1452, 0.498], ["O", 0.6119, 0.9588, 0.8915], ["Si", 0.958, 0.0667, 0.7742], ["O", 0.2137, 0.6609, 0.8535], ["Si", 0.5853, 0.7048, 0.6697], ["O", 0.056, 0.8642, 0.9695], ["O", 0.8653, 0.047, 0.6167], ["O", 0.1446, 0.4658, 0.6069], ["Si", 0.3994, 0.8114, 0.4868], ["Si", 0.4719, 0.0215, 0.7732], ["O", 0.0466, 0.2422, 0.6714], ["O", 0.5356, 0.3156, 0.9401], ["Si", 0.2157, 0.765, 0.8215], ["O", 0.6467, 0.6229, 0.9783], ["O", 0.0208, 0.0114, 0.9096], ["O", 0.6436, 0.6574, 0.6297], ["O", 0.0005, 0.1311, 0.7346], ["O", 0.322, 0.4415, 0.8874], ["O", 0.7716, 0.7475, 0.4962], ["O", 0.713, 0.615, 0.5581], ["Si", 0.8642, 0.849, 0.5092], ["O", 0.8237, 0.1085, 0.7791], ["O", 0.8929, 0.1649, 0.9419], ["O", 0.4022, 0.237, 0.869], ["O", 0.6921, 0.1772, 0.9795], ["Si", 0.0918, 0.5262, 0.5672], ["O", 0.0044, 0.4372, 0.5469], ["Si", 0.2557, 0.4725, 0.6349], ["Si", 0.3696, 0.1332, 0.6998], ["Si", 0.3263, 0.9928, 0.8508], ["O", 0.0478, 0.6182, 0.9814], ["O", 0.1753, 0.8057, 0.5734], ["Si", 0.9282, 0.1082, 0.899], ["O", 0.6138, 0.0214, 0.498], ["O", 0.5022, 0.7276, 0.4786], ["O", 0.5129, 0.7051, 0.5685], ["O", 0.2763, 0.6858, 0.7065], ["O", 0.0825, 0.1007, 0.5466], ["O", 0.2125, 0.0689, 0.8577], ["Si", 0.6497, 0.4932, 0.7241], ["Si", 0.4413, 0.343, 0.7545], ["O", 0.8113, 0.0731, 0.8751], ["O", 0.0303, 0.6151, 0.9018], ["O", 0.2299, 0.4312, 0.6812], ["O", 0.8184, 0.7397, 0.7201], ["Si", 0.4768, 0.3743, 0.5948], ["O", 0.3005, 0.603, 0.6349], ["Si", 0.152, 0.6791, 0.8958], ["O", 0.64, 0.0834, 0.636], ["O", 0.7265, 0.7284, 0.9176], ["Si", 0.9906, 0.5501, 0.9422], ["O", 0.1934, 0.5639, 0.5365], ["O", 0.4758, 0.2845, 0.7975], ["O", 0.4331, 0.1043, 0.6585], ["Si", 0.3198, 0.714, 0.6624], ["O", 0.1422, 0.2574, 0.4914], ["O", 0.194, 0.281, 0.8402], ["Si", 0.7919, 0.6738, 0.762], ["Si", 0.1537, 0.3374, 0.9497], ["O", 0.1633, 0.1931, 0.6151], ["Si", 0.6245, 0.3762, 0.909], ["Si", 0.9119, 0.4287, 0.5102], ["Si", 0.2872, 0.3095, 0.8756], ["O", 0.5908, 0.0962, 0.7681], ["O", 0.1464, 0.5441, 0.7447], ["O", 0.816, 0.3329, 0.5125], ["O", 0.2361, 0.6234, 0.929], ["O", 0.0461, 0.4231, 0.9411], ["O", 0.937, 0.1297, 0.4859], ["O", 0.7492, 0.5441, 0.7553], ["O", 0.258, 0.4311, 0.9631], ["O", 0.2623, 0.7102, 0.7809], ["Si", 0.6841, 0.0346, 0.8602], ["O", 0.3921, 0.0365, 0.7346], ["O", 0.6063, 0.1451, 0.8486], ["Si", 0.2627, 0.8738, 0.6029], ["O", 0.1209, 0.0508, 0.4669], ["O", 0.1585, 0.5783, 0.4581], ["O", 0.3734, 0.5296, 0.4896], ["Si", 0.5023, 0.9484, 0.9217], ["O", 0.4963, 0.8251, 0.9449], ["Si", 0.0099, 0.2596, 0.7168], ["Si", 0.6025, 0.6142, 0.5859], ["Si", 0.9472, 0.9588, 0.6393], ["O", 0.4128, 0.8733, 0.5297], ["Si", 0.7957, 0.2504, 0.958], ["Si", 0.6566, 0.8765, 0.7842], ["Si", 0.7694, 0.8546, 0.7008], ["Si", 0.1884, 0.6742, 0.742], ["O", 0.2793, 0.7342, 0.4874], ["O", 0.7241, 0.9415, 0.7413], ["O", 0.5227, 0.8923, 0.7768], ["O", 0.5067, 0.0544, 0.9533], ["O", 0.9052, 0.7036, 0.788], ["O", 0.4068, 0.0491, 0.8151], ["Si", 0.1173, 0.1637, 0.845], ["O", 0.7472, 0.3189, 0.92], ["Si", 0.0346, 0.8809, 0.9222]]}, "structure_after_r2scan": {"lattice_angstrom": [[11.771, 0.0, 0.0], [0.0, 11.771, 0.0], [0.0, 0.0, 33.254]], "sites_fractional": [["Al", 0.9698, 0.0102, 0.4444], ["In", 0.2275, 0.2104, 0.4417], ["Al", 0.0342, 0.4934, 0.4335], ["In", 0.2241, 0.7369, 0.417], ["Al", 0.4559, 0.0408, 0.4673], ["In", 0.7898, 0.264, 0.4485], ["Al", 0.4762, 0.5932, 0.4667], ["In", 0.7701, 0.7674, 0.4241], ["As", 0.1292, 0.3581, 0.3918], ["As", 0.3986, 0.13, 0.401], ["As", 0.0913, 0.8855, 0.3926], ["As", 0.3995, 0.6241, 0.3955], ["As", 0.6131, 0.3734, 0.4088], ["As", 0.881, 0.1296, 0.3934], ["As", 0.6041, 0.886, 0.401], ["As", 0.8991, 0.6158, 0.3944], ["Al", 0.9991, 0.2487, 0.351], ["In", 0.2558, 0.0045, 0.3562], ["Al", 0.998, 0.7487, 0.35], ["In", 0.257, 0.4989, 0.3528], ["Al", 0.513, 0.2595, 0.3574], ["In", 0.7428, 0.9972, 0.3537], ["Al", 0.5088, 0.7573, 0.3532], ["In", 0.7396, 0.4859, 0.3575], ["As", 0.1142, 0.125, 0.3097], ["As", 0.3858, 0.375, 0.3097], ["As", 0.1142, 0.625, 0.3097], ["As", 0.3858, 0.875, 0.3097], ["As", 0.6142, 0.125, 0.3097], ["As", 0.8858, 0.375, 0.3097], ["As", 0.6142, 0.625, 0.3097], ["As", 0.8858, 0.875, 0.3097], ["Al", 0.0, 0.0, 0.2655], ["In", 0.25, 0.25, 0.2655], ["Al", 0.0, 0.5, 0.2655], ["In", 0.25, 0.75, 0.2655], ["Al", 0.5, 0.0, 0.2655], ["In", 0.75, 0.25, 0.2655], ["Al", 0.5, 0.5, 0.2655], ["In", 0.75, 0.75, 0.2655], ["As", 0.1142, 0.375, 0.2212], ["As", 0.3858, 0.125, 0.2212], ["As", 0.1142, 0.875, 0.2212], ["As", 0.3858, 0.625, 0.2212], ["As", 0.6142, 0.375, 0.2212], ["As", 0.8858, 0.125, 0.2212], ["As", 0.6142, 0.875, 0.2212], ["As", 0.8858, 0.625, 0.2212], ["Al", 0.0, 0.25, 0.177], ["In", 0.25, 0.0, 0.177], ["Al", 0.0, 0.75, 0.177], ["In", 0.25, 0.5, 0.177], ["Al", 0.5, 0.25, 0.177], ["In", 0.75, 0.0, 0.177], ["Al", 0.5, 0.75, 0.177], ["In", 0.75, 0.5, 0.177], ["As", 0.1142, 0.125, 0.1327], ["As", 0.3858, 0.375, 0.1327], ["As", 0.1142, 0.625, 0.1327], ["As", 0.3858, 0.875, 0.1327], ["As", 0.6142, 0.125, 0.1327], ["As", 0.8858, 0.375, 0.1327], ["As", 0.6142, 0.625, 0.1327], ["As", 0.8858, 0.875, 0.1327], ["Al", 0.0035, 0.9934, 0.0901], ["In", 0.2492, 0.253, 0.0889], ["Al", 0.99, 0.5093, 0.094], ["In", 0.2517, 0.7515, 0.0882], ["Al", 0.5025, 0.0022, 0.0875], ["In", 0.7438, 0.2532, 0.0876], ["Al", 0.4999, 0.4995, 0.0873], ["In", 0.7303, 0.7713, 0.0904], ["As", 0.0822, 0.3704, 0.0526], ["As", 0.4026, 0.1481, 0.0382], ["As", 0.1011, 0.859, 0.0438], ["As", 0.3885, 0.6325, 0.0371], ["As", 0.5927, 0.3621, 0.0425], ["As", 0.8733, 0.0998, 0.0477], ["As", 0.5819, 0.8621, 0.0419], ["As", 0.88, 0.6401, 0.054], ["Al", 0.9601, 0.2474, 0.0087], ["In", 0.2504, 0.0002, 0.0233], ["Al", 0.9381, 0.7138, 0.989], ["In", 0.2276, 0.4949, 0.0184], ["Al", 0.5103, 0.1604, 0.968], ["In", 0.7252, 0.9833, 0.0024], ["Al", 0.4652, 0.6628, 0.9635], ["In", 0.723, 0.5222, 0.0202], ["Si", 0.0145, 0.7754, 0.5743], ["O", 0.0815, 0.7786, 0.8953], ["Si", 0.0871, 0.1349, 0.655], ["O", 0.2564, 0.8395, 0.8367], ["O", 0.5485, 0.3246, 0.8601], ["O", 0.6852, 0.1163, 0.5646], ["O", 0.4339, 0.3144, 0.5497], ["Si", 0.4766, 0.2251, 0.839], ["Si", 0.7142, 0.6136, 0.5083], ["O", 0.6121, 0.8128, 0.6787], ["O", 0.657, 0.9251, 0.8175], ["O", 0.8358, 0.3018, 0.9861], ["O", 0.8025, 0.5123, 0.9379], ["Si", 0.649, 0.0028, 0.5376], ["O", 0.3887, 0.2378, 0.7157], ["O", 0.0453, 0.8101, 0.8105], ["Si", 0.7232, 0.1184, 0.6118], ["O", 0.8282, 0.9068, 0.6753], ["O", 0.8607, 0.7907, 0.9012], ["O", 0.0224, 0.0122, 0.6566], ["O", 0.0787, 0.2252, 0.9785], ["Si", 0.674, 0.0754, 0.747], ["O", 0.7715, 0.9434, 0.5298], ["O", 0.0041, 0.6395, 0.5803], ["O", 0.6016, 0.4792, 0.9068], ["O", 0.5093, 0.2727, 0.6221], ["Si", 0.7348, 0.2711, 0.6858], ["O", 0.2131, 0.815, 0.6467], ["O", 0.0306, 0.7409, 0.7356], ["Si", 0.4891, 0.135, 0.6215], ["O", 0.2803, 0.3912, 0.7535], ["O", 0.0676, 0.3211, 0.738], ["O", 0.7199, 0.9141, 0.9455], ["O", 0.1991, 0.1321, 0.6841], ["O", 0.2117, 0.0041, 0.599], ["Si", 0.1646, 0.416, 0.7278], ["O", 0.7535, 0.2331, 0.6391], ["O", 0.6558, 0.3831, 0.6907], ["Si", 0.0567, 0.1353, 0.4962], ["O", 0.3752, 0.8593, 0.6027], ["O", 0.8855, 0.8895, 0.4619], ["Si", 0.7563, 0.7879, 0.9334], ["O", 0.4156, 0.7266, 0.6688], ["Si", 0.1608, 0.1116, 0.5747], ["O", 0.5796, 0.908, 0.5654], ["O", 0.9481, 0.4093, 0.4627], ["O", 0.8449, 0.3077, 0.7126], ["Si", 0.9593, 0.79, 0.7737], ["O", 0.9685, 0.1673, 0.8717], ["O", 0.3667, 0.9225, 0.4561], ["O", 0.0066, 0.0848, 0.8041], ["O", 0.6827, 0.1572, 0.7089], ["O", 0.907, 0.9151, 0.7636], ["Si", 0.4616, 0.8384, 0.5658], ["O", 0.5145, 0.4857, 0.5891], ["O", 0.3264, 0.3878, 0.6171], ["Si", 0.2315, 0.5952, 0.493], ["Si", 0.3854, 0.1867, 0.5425], ["O", 0.6167, 0.5646, 0.4799], ["O", 0.2564, 0.1922, 0.5573], ["O", 0.5657, 0.5923, 0.7004], ["O", 0.7954, 0.722, 0.9741], ["Si", 0.6762, 0.571, 0.9307], ["O", 0.5052, 0.4191, 0.7453], ["O", 0.6446, 0.7275, 0.7776], ["O", 0.3905, 0.5517, 0.9394], ["O", 0.9518, 0.8423, 0.6114], ["Si", 0.2797, 0.4938, 0.9217], ["O", 0.3534, 0.9562, 0.8909], ["O", 0.1786, 0.2407, 0.9109], ["O", 0.8329, 0.5498, 0.5049], ["O", 0.95, 0.8084, 0.5329], ["O", 0.4477, 0.1039, 0.5761], ["O", 0.3878, 0.1455, 0.4969], ["O", 0.5697, 0.9317, 0.8881], ["Si", 0.9146, 0.0519, 0.7709], ["O", 0.1485, 0.6358, 0.8423], ["Si", 0.5468, 0.6939, 0.6684], ["O", 0.9916, 0.8341, 0.9644], ["O", 0.8329, 0.037, 0.6147], ["O", 0.1163, 0.459, 0.6042], ["Si", 0.3714, 0.8174, 0.4865], ["Si", 0.4266, 0.0026, 0.7691], ["O", 0.0057, 0.2353, 0.6699], ["O", 0.4968, 0.281, 0.9373], ["Si", 0.1694, 0.7517, 0.8176], ["O", 0.6031, 0.5942, 0.9725], ["O", 0.9721, 0.9759, 0.9015], ["O", 0.6035, 0.6542, 0.6272], ["O", 0.956, 0.1214, 0.7321], ["O", 0.2825, 0.4149, 0.8808], ["O", 0.7532, 0.745, 0.4946], ["O", 0.6794, 0.6115, 0.5555], ["Si", 0.8428, 0.8495, 0.5064], ["O", 0.7807, 0.0929, 0.777], ["O", 0.8511, 0.1307, 0.938], ["O", 0.3581, 0.2085, 0.8634], ["O", 0.6599, 0.1517, 0.9776], ["Si", 0.0668, 0.5235, 0.5647], ["O", 0.9816, 0.4361, 0.543], ["Si", 0.2243, 0.4657, 0.6337], ["Si", 0.3321, 0.1245, 0.6961], ["Si", 0.2855, 0.9683, 0.8493], ["O", 0.9955, 0.5871, 0.9697], ["O", 0.1492, 0.8089, 0.5723], ["Si", 0.884, 0.0785, 0.8947], ["O", 0.5813, 0.0273, 0.4966], ["O", 0.4769, 0.7368, 0.4788], ["O", 0.4792, 0.7013, 0.5649], ["O", 0.225, 0.6663, 0.7016], ["O", 0.0715, 0.0763, 0.5407], ["O", 0.17, 0.0421, 0.8543], ["Si", 0.6106, 0.4786, 0.7221], ["Si", 0.4032, 0.3281, 0.7524], ["O", 0.7669, 0.0491, 0.8699], ["O", 0.9773, 0.5737, 0.8908], ["O", 0.1923, 0.4259, 0.6797], ["O", 0.7806, 0.7245, 0.7164], ["Si", 0.4462, 0.3686, 0.5942], ["O", 0.2706, 0.596, 0.6313], ["Si", 0.0949, 0.6441, 0.8868], ["O", 0.6073, 0.0722, 0.6336], ["O", 0.6732, 0.6952, 0.9098], ["Si", 0.9426, 0.5144, 0.9335], ["O", 0.1694, 0.5639, 0.5348], ["O", 0.437, 0.263, 0.7939], ["O", 0.3999, 0.0951, 0.6555], ["Si", 0.283, 0.7038, 0.6609], ["O", 0.1261, 0.2514, 0.4909], ["O", 0.1512, 0.254, 0.8357], ["Si", 0.7529, 0.6591, 0.7586], ["Si", 0.1152, 0.3143, 0.9451], ["O", 0.1025, 0.1814, 0.6103], ["Si", 0.5848, 0.3429, 0.9067], ["Si", 0.8886, 0.4234, 0.5066], ["Si", 0.245, 0.2832, 0.8711], ["O", 0.5457, 0.0776, 0.7636], ["O", 0.1083, 0.5317, 0.7448], ["O", 0.798, 0.3228, 0.5079], ["O", 0.1884, 0.5938, 0.917], ["O", 0.0054, 0.3899, 0.9319], ["O", 0.9253, 0.1182, 0.4824], ["O", 0.7132, 0.5285, 0.7517], ["O", 0.2199, 0.4086, 0.9571], ["O", 0.2209, 0.7118, 0.7752], ["Si", 0.6395, 0.0086, 0.857], ["O", 0.3473, 0.0263, 0.7306], ["O", 0.5599, 0.115, 0.8432], ["Si", 0.2375, 0.872, 0.603], ["O", 0.1119, 0.051, 0.4608], ["O", 0.1419, 0.5776, 0.4557], ["O", 0.3526, 0.535, 0.4883], ["Si", 0.4627, 0.9238, 0.9199], ["O", 0.4539, 0.7992, 0.9413], ["Si", 0.9693, 0.2504, 0.7155], ["Si", 0.5679, 0.6102, 0.5831], ["Si", 0.912, 0.9486, 0.6385], ["O", 0.38, 0.8782, 0.5297], ["Si", 0.7627, 0.2243, 0.9556], ["Si", 0.6107, 0.8577, 0.7796], ["Si", 0.7316, 0.8414, 0.6987], ["Si", 0.1443, 0.6627, 0.7391], ["O", 0.2539, 0.7367, 0.4862], ["O", 0.6833, 0.9267, 0.7384], ["O", 0.4786, 0.8734, 0.7694], ["O", 0.4695, 0.027, 0.9518], ["O", 0.8633, 0.6935, 0.7853], ["O", 0.3598, 0.0207, 0.8109], ["Si", 0.0752, 0.1373, 0.8422], ["O", 0.7094, 0.2897, 0.9172], ["Si", 0.9784, 0.8468, 0.9167]]}, "definitions": "The barrier for holes is the channel's valence edge less the insulator's, and that for electrons is the insulator's conduction edge less the channel's. By our own rule, the glass's valence edge passes over one filled level for every 20 anions, which in oxides usually puts it 0.2 to 0.7 eV under the highest, and with nitrogen can put it further. Its conduction edge passes over up to as many empty levels that are spread over fewer than ten atoms.", "run_times": ["r²SCAN and HSE06 on the channel's crystal in our DFT code (8 atoms): 322 s on 16 vCPUs (Intel Xeon).", "melt, quench and vibrations of the glass with PET-MAD, 6 runs (117 atoms): 2,438 to 2,602 s each on 4 vCPUs (AMD EPYC).", "r²SCAN relaxation of the glass in our DFT code, 6 runs (117 atoms): 114 to 294 s each on 16 vCPUs (AMD EPYC, Intel Xeon).", "levels of the glass in our DFT code, once with HSE06 and twice with dielectric-dependent PBE0, 6 runs (117 atoms): 205 to 374 s each on 16 vCPUs (AMD EPYC, Intel Xeon).", "melt and quench of the insulator on the channel with PET-MAD, 10 runs (259 atoms): 1,025 to 1,640 s each on 16 vCPUs (AMD EPYC).", "r²SCAN relaxation of the stack in our DFT code, 10 runs (259 atoms): 220 to 380 s each on 16 vCPUs (AMD EPYC, Intel Xeon)."]}